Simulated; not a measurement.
{"formula": "Sc2PdAu", "space_group": "P4/mmm", "property": "relaxed structure and formation energy", "method": {"name": "r²SCAN", "program": "our DFT code", "known_error": "On alloys and other crystals with few anions or none in our tests, it missed measured formation enthalpies by 0.05 eV per atom and volumes by 1.5% on average. Its competing phases and elements may have used any of our builds. Put on one zero, their energies agreed within 0.13 meV per atom in nine of ten, but about one magnetic run in fifty ended in another state."}, "notes": ["A learned potential took the relaxation's first steps, and DFT finished it. No distortion of lower symmetry was looked for, except any that an order of spins or orbitals brings, so the crystal may be unstable against one.", "The values with spin–orbit coupling rest on a further run, with no atom moved. All the others leave it out. In our tests on six compounds, our DFT code and VASP differed by 0.01 eV per atom on average in the coupling's effect on the formation energy.", "The hull is built from a list of measured and predicted phases of these elements, in the same method. Most of those were relaxed by a learned potential and then loosely by DFT, which in a few left the potential's cell as it was.", "In our tests the cohesive energies of 22 transition metals missed by 0.4 eV per atom on average, and a compound carries its elements' errors in proportion.", "The states at the Fermi level are averaged over about 0.1 eV.", "The formation energy is relative to hcp Sc (ferromagnetic in r²SCAN, unlike the real metal; the moments lower that metal by about 40 meV per Sc atom), fcc Pd (ferromagnetic in r²SCAN, unlike the real metal; the moments lower that metal by about 10 meV per Pd atom) and fcc Au."], "caution": "Some of these results are doubtful; see the notes after them.", "structure": {"cell": {"a": 4.717, "c": 3.352}, "sites": [["Sc", "2e", 0, 0.5, 0.5], ["Pd", "1a", 0, 0, 0], ["Au", "1c", 0.5, 0.5, 0]], "relaxed_in": "r²SCAN", "before_relaxation": {"source": "a calculated one from the Alexandria database", "space_group": "P4/mmm", "cell": {"a": 4.722, "c": 3.399}, "sites": [["Sc", "2e", 0, 0.5, 0.5], ["Pd", "1a", 0, 0, 0], ["Au", "1c", 0.5, 0.5, 0]]}}, "values": {"formation_energy_eV_per_atom": -0.875, "energy_above_hull_meV_per_atom": 10, "cohesive_energy_eV_per_atom": 4.77, "band_gap_eV": 0.0, "states_at_fermi_level_per_eV_per_atom": 0.65, "unenhanced_sommerfeld_coefficient_mJ_per_K2_per_mol_of_atoms": 1.54, "density_g_per_cm3": 8.76, "volume_Å3_per_atom": 18.64, "magnetic_order": "none", "formation_energy_with_spin_orbit_eV_per_atom": -0.895, "band_gap_with_spin_orbit_eV": 0.0, "states_at_fermi_level_with_spin_orbit_per_eV_per_atom": 0.62, "dimensions_of_bonding": 3, "is_polar": false, "nearest_neighbours_Å": {"Sc–Au": 2.89, "Sc–Pd": 2.89}, "neighbours": {"Sc": "4 Pd at 2.89 Å, 4 Au at 2.89 Å and 6 Sc (4 at 3.34 and 2 at 3.35 Å)", "Pd": "8 Sc at 2.89 Å, 4 Au at 3.34 Å and 2 Pd at 3.35 Å", "Au": "8 Sc at 2.89 Å, 4 Pd at 3.34 Å and 2 Au at 3.35 Å"}, "lowest_mixture_of_other_formulas": [{"formula": "ScPd", "space_group": "Pm-3m", "share_of_atoms": 0.5, "formation_energy_eV_per_atom": -0.908, "structure_is_from": "the Materials Project"}, {"formula": "ScAu", "space_group": "Cmcm", "share_of_atoms": 0.5, "formation_energy_eV_per_atom": -0.86, "structure_is_by_analogy": true}], "energy_above_that_mixture_meV_per_atom": 10}, "notes_on_the_results": {"notes": ["The ScAu in the mixture lies 5 meV per atom below a measured form, which is in space group Pm-3m (COD 1510291).", "Another structure of this formula, one from the Materials Project in space group Fm-3m, is level with the crystal, and has nearly the same volume.", "No lower state came from starting with parallel or opposed spins."]}, "run_times": {"relaxation_and_ground_state": ["The learned potential PET-MAD, first guess at the structure, which DFT may not use (4 atoms): 9 s on 4 vCPUs (AMD EPYC).", "Our DFT code, r²SCAN single point, 10 runs: from 8 s (4 atoms, 175 k-points, spin-polarised) to 30 s (8 atoms, 216 k-points, spin-polarised, light settings) on 4 vCPUs (Intel Xeon), summing to 3.0 min.", "Our DFT code, r²SCAN relaxation (4 atoms, 504 k-points, 6 steps): 18 s on 4 vCPUs (Intel Xeon).", "Our DFT code, r²SCAN relaxation (4 atoms, 2,816 k-points, 5 steps): 13 s on 16 vCPUs (Intel Xeon).", "Our DFT code, r²SCAN single point with band energies (4 atoms, 588 k-points, bands at 265 k-points): 11 s on 4 vCPUs (Intel Xeon).", "Our DFT code, r²SCAN single point with density of states (4 atoms, 1,728 k-points): 17 s on 4 vCPUs (Intel Xeon).", "Our DFT code, r²SCAN+SOC single point with density of states (4 atoms, 1,728 k-points): 23 s on 16 vCPUs (Intel Xeon).", "Together these used 25 vCPU-minutes."]}}